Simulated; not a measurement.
{"formula": "Na3Sr3BiSb2", "space_group": "P-62m", "property": "refractive index and optical absorption", "method": {"name": "r²SCAN+rVV10 by independent particles, moved to HSE06's gap, without excitons, local fields, phonons or spin–orbit coupling", "program": "dft", "known_error": "In our tests on 54 crystals with direct gaps over 1.2 eV, it missed the refractive index measured below the gap by 3% on average, while Abbe numbers were about a quarter too high, and absorption near the edge was often only half the measured."}, "notes": ["If p, d or f levels of Bi and Sb form a band edge, spin–orbit coupling mixes them, which can shrink the spread between polarisations.", "The onsets share the error of HSE06's gap. In our tests on 56 compounds of Tl, Pb or Bi, HSE06 without spin–orbit coupling missed the measured gap by 0.5 eV on average, and was usually too wide.", "The remaining notes are on the crystal's structure and ground state.", "Without spin–orbit coupling, the gap in r²SCAN+rVV10 of a compound of Pb, Bi or Po can be far wider than the real one, as it is in PbTe and Bi₂Te₃.", "With spin–orbit coupling a gap in r²SCAN+rVV10 is usually too narrow, so it needn't be nearer the real one than the gap without."], "caution": "Some of these results are doubtful; see the notes after them.", "structure": {"cell": {"a": 8.245, "c": 4.875}, "sites": [["Na", "3f", 0.2438, 0, 0], ["Sr", "3g", 0.5782, 0, 0.5], ["Bi", "1b", 0, 0, 0.5], ["Sb", "2c", "1/3", "2/3", 0]], "relaxed_in": "r²SCAN+rVV10", "starting_structure": "a calculated one from the Open Quantum Materials Database"}, "values": {"refractive_index_at_long_wavelengths": 2.96, "electronic_permittivity": 8.79, "refractive_index_at_589_nm": 3.84, "refractive_index_at_589_nm_by_polarisation": {"across c": 3.91, "along c": 3.72}, "birefringence_at_long_wavelengths": 0.017, "birefringence_at_589_nm": 0.192, "abbe_number": null, "onset_of_direct_absorption_at_1_per_μm_eV": 1.54, "onset_above_band_gap_eV": 0.28, "onset_of_direct_absorption_at_10_per_μm_eV": 2.11, "direct_absorption_at_589_nm_per_μm": 9.9, "efficiency_of_an_ideal_solar_cell_0.5_μm_thick_by_direct_absorption_percent": 25.8}, "ground_state": {"method": "r²SCAN+rVV10", "program": "dft", "energy_above_hull_meV_per_atom": 0, "magnetic_order": "none"}, "notes_on_the_results": {"notes": ["Every transition is moved up by 0.06 eV, which makes the least direct gap 1.25 eV, as in HSE06. That is also its band gap.", "The transition across r²SCAN+rVV10's least direct gap, at Γ, is allowed: its Kane energy 2|p|²/m is 1.62 eV, as a mean over polarisations (0.00 across c and 4.9 along c).", "Some polarisation reaches 1 per μm at 1.32 eV, and at 1.70 eV all of them do, a spread of 0.39 eV. By axis, it is first reached at 1.70 eV across c and 1.32 eV along c.", "Up to 8 eV, the mean ε₂, smoothed by 0.1 eV, has a peak of 18 at 3.2 eV.", "Light of 589 nm lies above the direct gap, so the index there is the real part of a complex one, which we haven't tested and which can change fast with the wavelength. The mean index rises by 0.8081 from 656 to 486 nm, for an Abbe number of 3.5, which doesn't count, since the crystal absorbs at or near those wavelengths.", "Sunlight (AM1.5G) offers 37.4 mA/cm² above the band gap of 1.25 eV, of which a film 500 nm thick on a mirror, with no reflection at its front, absorbs 29.4. With only the radiative loss of a perfect absorber with that gap, a film's efficiency would be 25.8%.", "Spin–orbit coupling, which is left out, narrows the least direct gap by 0.32 eV, and may move the onsets by as much. The absorption at 589 nm could then be much stronger. A solar cell's efficiency could be far from this one."]}, "run_times": {"this_property": ["HSE06 single point with band energies (9 atoms, 96 k-points, bands at 2 k-points): 52 s on 16 vCPUs (Intel Xeon).", "r²SCAN+rVV10 single point with independent-particle optics (9 atoms, 96 k-points, 117 bands, k·p interpolation between the k-points): 80 s on 4 vCPUs (Intel Xeon).", "r²SCAN+rVV10 single point with independent-particle optics (9 atoms, 96 k-points, 1 k-point for the optics, 31 empty bands): 35 s on 4 vCPUs (Intel Xeon).", "Together these used 22 vCPU-minutes."]}}